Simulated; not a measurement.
{"formula": "Rb4CuCd3F12", "space_group": "I4/mmm", "property": "effective masses", "method": {"name": "r²SCAN without spin–orbit coupling or phonons, as the bare bands' conductivity masses, averaged over each edge's carriers at 300 K", "program": "The DFT code and BoltzTraP2 26.3.1"}, "notes": ["A carrier's mass is the harmonic mean over directions.", "The distance to the next band is the least at one k-point, among the states within 0.1 eV of the edge.", "A density-of-states mass is that of one band with both spins which would hold as many carriers.", "The moments are held in their order, which a real crystal may have lost at 300 K. Another order, even of nearly the same energy, can halve or double a heavy mass.", "Values are capped at 50 mₑ. A heavier mass is only rough, and the interpolation's noise can make it far too light.", "The calculated cell is nearly 4 copies of a smaller one. That folds the bands, so the next band can be the same one, brought from another wavevector.", "The remaining notes are on the crystal's structure and ground state.", "r²SCAN can choose the wrong magnetic order, or give one to a crystal that really has none."], "caution": "Some of these results are doubtful; see the notes after them.", "structure": {"cell": {"a": 8.724, "c": 8.582}, "sites": [["Rb", "8f", 0.25, 0.25, 0.25], ["Cu", "2a", 0, 0, 0], ["Cd", "2b", 0, 0, 0.5], ["Cd", "4c", 0, 0.5, 0], ["F", "4d", 0, 0.5, 0.25], ["F", "4e", 0, 0, 0.2247], ["F", "8i", 0.2429, 0, 0], ["F", "8j", 0.2529, 0.5, 0]], "relaxed_in": "r²SCAN", "starting_structure": "a calculated one from the Alexandria database"}, "values": {"electron_mass_mₑ": 30, "electron_masses_by_direction_mₑ": {"in the ab plane": "over 50", "along c": 16}, "electron_density_of_states_mass_mₑ": 13, "effective_density_of_conduction_states_at_300_K_per_cm3": 1.2e+21, "distance_to_the_next_conduction_band_of_its_spin_eV": 1.44, "distance_to_the_conduction_bottom_of_the_other_spin_eV": 1.49, "hole_mass_mₑ": 3.7, "hole_masses_by_direction_mₑ": {"in the ab plane": 2.8, "along c": 9.3}, "hole_density_of_states_mass_mₑ": 2.1, "effective_density_of_valence_states_at_300_K_per_cm3": 7.8e+19, "distance_to_the_next_valence_band_of_its_spin_eV": 0.89, "distance_to_the_valence_top_of_the_other_spin_eV": 0.61}, "ground_state": {"method": "r²SCAN", "program": "dft", "energy_above_hull_meV_per_atom": 17, "magnetic_order": "ferromagnetic", "kind_of_order_is_decided_in_this_method": false}, "notes_on_the_results": {"notes": ["Electrons: 57 mₑ in the ab plane and 15.8 along c, with a harmonic mean of 30.5. Their density-of-states mass, that of one band with both spins which would hold as many carriers as all their valleys do, is 13.4 mₑ. At the edge's own wavevector, the next band of its spin lies 2.89 eV higher. Among the states within 0.1 eV of the edge, that vertical distance falls to about 1.44 eV. The other spin's edge lies about 1.49 eV higher.", "The gap of these bands, 0.97 eV, is well under HSE06's, 4.02, but HSE06 can overstate the gaps of such compounds, so either may be the nearer.", "The remaining notes are on the crystal's structure and ground state.", "The crystal's relaxation began in space group Im-3m with 20 atoms in the primitive cell, and didn't keep that symmetry.", "The magnetic order is undecided, since the lowest states are too close to rank with confidence. The spins lie 7.5 Å or more apart and hardly couple, so they would be paramagnetic at all but the lowest temperatures.", "Without a U, the gap in r²SCAN of a compound with moments on an open d shell can be several times too narrow."], "on_the_method": {"known_error": "We have no test on magnets or on bands as narrow as its electrons' and holes', whose masses depend strongly on the functional, and whose real carriers often hop as small polarons."}}, "run_times": {"this_property": ["r²SCAN single point with band energies, 5 runs (20 atoms, 5×5×5 k-mesh, spin-polarised): from 13 s (bands at 1 k-point) to 65 s (bands at 320 k-points) on 16 vCPUs (Intel Xeon), summing to 3.3 min.", "BoltzTraP2, band interpolation and Boltzmann transport (20 atoms, 2 bands, 95 irreducible k-points): 4 s on 4 vCPUs (AMD EPYC).", "Together these used 53 vCPU-minutes."]}}